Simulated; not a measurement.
{"formula": "Ba3HfTa4O15", "space_group": "Pc", "property": "spin–orbit splittings at the band edges", "method": {"name": "r²SCAN with spin–orbit coupling", "program": "dft", "known_error": "In our tests on 11 semiconductors with no atom heavier than tellurium, r²SCAN's split-off energies were typically 5% under the measured ones (in Carrier and Wei, arXiv:cond-mat/0403409), while its gaps are usually too narrow, and its spin splittings have had only one test against measurement (Sakano et al., arXiv:1205.3005)."}, "notes": ["The bands, and so the gap, were made self-consistent with spin–orbit coupling, with no atom moved.", "Coordinates of k are in the reciprocal axes of the conventional cell.", "The remaining notes are on the crystal's structure and ground state.", "The gap in r²SCAN is typically 20 to 30% too narrow, by our tests."], "values": {"r²SCAN_gap_without_the_coupling_eV": 2.91, "r²SCAN_gap_with_the_coupling_eV": 2.86, "valence_top_at": "near k = (0.5, 0, 0.33)", "conduction_bottom_at": "near k = (0.01, 0, −0.29)", "valence_spin_splitting_meV": 0, "conduction_spin_splitting_meV": 21}, "structure": {"cell": {"a": 3.995, "b": 12.711, "c": 12.732, "beta": 89.94}, "sites": [["Ba", "2a", 0, 0.0658, 0], ["Ba", "2a", -0.0047, 0.4364, 0.317], ["Ba", "2a", 0.004, 0.249, 0.6614], ["Hf", "2a", 0.5069, 0.174, 0.4455], ["Ta", "2a", 0.4778, 0.251, 0.165], ["Ta", "2a", 0.4971, 0.4623, 0.5845], ["Ta", "2a", 0.5009, 0.0375, 0.7406], ["Ta", "2a", 0.4986, 0.3225, 0.8779], ["O", "2a", 0.007, 0.1627, 0.4649], ["O", "2a", 0.0076, 0.4601, 0.5927], ["O", "2a", 0.0078, 0.3319, 0.8713], ["O", "2a", 0.007, 0.0458, 0.7462], ["O", "2a", 0.005, 0.2482, 0.1611], ["O", "2a", 0.5085, 0.3215, 0.5287], ["O", "2a", 0.507, 0.4675, 0.9477], ["O", "2a", 0.5086, 0.3976, 0.7362], ["O", "2a", 0.5061, 0.022, 0.3843], ["O", "2a", 0.5071, 0.1063, 0.6034], ["O", "2a", 0.5071, 0.1877, 0.8036], ["O", "2a", 0.5095, 0.4044, 0.1642], ["O", "2a", 0.5094, 0.095, 0.1651], ["O", "2a", 0.5098, 0.243, 0.0074], ["O", "2a", 0.508, 0.2668, 0.3162]], "relaxed_in": "r²SCAN", "starting_structure": "a calculated one from the Materials Project"}, "ground_state": {"method": "r²SCAN", "program": "dft", "energy_above_hull_meV_per_atom": 5, "magnetic_order": "none"}, "notes_on_the_results": {"notes": ["Without the coupling, neither edge is a threefold level that lies clear of the other bands, so no split-off energy is given.", "Spins at the valence edge: the band's two branches lie within 1 meV of each other. The edge lies 0.082 Å⁻¹ from the zone-boundary point k = (0.5, 0, 0.5), where time reversal makes them meet, and 3.1 meV higher than the band there. That is more than the splitting, so the edge has been moved by something else, and no linear coefficient describes it.", "Spins at the conduction edge: the band's two branches lie 21 meV apart. The edge lies 0.104 Å⁻¹ from the zone-boundary point k = (0, 0, 0.5), where time reversal makes them meet, and 16 meV lower than the band there. The mean of the two branches is lower at the edge too, and without the coupling the edge already lies 0.08 Å⁻¹ from that point. So it has been moved by something besides the splitting, and no linear coefficient describes it. Close to that point the band's branches part by 2αk, with α of 0.40 eV Å roughly along [3 0 1], 0.08 roughly along [3 0 −1], and next to nothing at right angles to both, which doesn't count as the edge's."]}, "run_times": {"this_property": ["r²SCAN+SOC single point with band energies (46 atoms, 20 k-points, with a search for the band edges over many further k-points): 7.7 min on 16 vCPUs (AMD EPYC)."]}}